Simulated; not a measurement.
{"formula": "La0.125Sc0.875VO4", "space_group": "I4_1/amd", "property": "random alloy", "of": {"alloy": "La1-xScxVO4", "x": 0.875}, "method": {"name": "r²SCAN on a special quasirandom cell of 96 atoms, at 0 K and without the entropy of mixing; the gap is HSE06's without spin–orbit coupling, self-consistent on one k-point, plus what a dense mesh adds in the end members, and with degenerate band edges averaged", "program": "The DFT code, and icet 4.0 for the arrangement"}, "notes": ["In our tests two codes' mixing energies differed by up to 1.3 meV per atom, which here would be 0.07 eV in the interaction parameter.", "The cell holds only 2 La atoms, so it is a rough stand-in for a random alloy, above all for the bowing.", "The distances are means over each shared site's 8 nearest atoms.", "Our list of phases has no other structure of this formula, so none was compared."], "values": {"band_gap_eV": 4.14, "band_gap_with_spin_orbit_eV": 4.14, "gap_type": "direct", "valence_top_at": "Γ", "conduction_bottom_at": "Γ", "bowing_at_this_x_eV": 0.7, "end_members_gaps_in_this_structure_eV": {"LaVO4": 4.58, "ScVO4": 4.16}, "mixing_energy_meV_per_atom": 15.7, "interaction_parameter_eV_per_shared_site": 0.861, "formation_energy_eV_per_atom": -3.141, "density_g_per_cm3": 3.91, "volume_Å3_per_atom": 12.15, "volume_above_vegards_law_percent": 0.2, "mean_nearest_neighbour_distances_Å": {"La–O": 2.45, "Sc–O": 2.26}}, "structure": {"origin_choice": 2, "cell": {"a": 6.869, "c": 6.178}, "sites": [[{"La": 0.125, "Sc": 0.875}, "4a", 0, 0.75, 0.125], ["V", "4b", 0, 0.25, 0.375], ["O", "16h", 0, 0.0591, 0.1993]], "relaxed_in": "r²SCAN", "starting_structure": "one between the relaxed LaVO4 and ScVO4, both begun in the structure of LaVO4, which is a calculated one from the Materials Project"}, "ground_state": {"method": "r²SCAN", "program": "dft", "energy_above_hull_meV_per_atom": 16}, "notes_on_the_results": {"notes": ["The structure is the supercell's average, in LaVO4's symmetry, and the atoms lie up to 0.29 Å from its sites. A learned potential took the relaxation's first steps, and DFT finished it.", "The formation energy is relative to double hcp La, hcp Sc (ferromagnetic in r²SCAN, unlike the real metal; the moments lower it by about 40 meV per atom), bcc V and O₂ molecules.", "The LaVO₄ on the hull lies 10 meV per atom below a measured form, which is in space group P2_1/c (COD 2300278)."], "on_the_method": {"known_error": "In our tests on 35 oxides of early transition metals to which it gave over 4 eV, HSE06's gap was always wider than the measured one, mostly an edge of absorption, by 1.0 eV on average."}}, "run_times": {"this_property": ["r²SCAN single point, 6 runs (12 atoms): from 4 s (6×6×6 k-mesh) to 8 s (4×4×4 k-mesh) on 4 vCPUs (AMD EPYC), summing to 38 s.", "r²SCAN relaxation, 2 runs (12 atoms, 6 steps): 5 s (45 k-points) and 10 s (4×4×4 k-mesh) on 4 vCPUs (AMD EPYC).", "r²SCAN relaxation (96 atoms, 2×2×2 k-mesh, 5 steps): 91 s on 16 vCPUs (AMD EPYC).", "r²SCAN single point with band energies, 6 runs (12 atoms): from 5 s (45 k-points, bands at 22 k-points) to 9 s (4×4×4 k-mesh, bands at 50 k-points) on 4 vCPUs (AMD EPYC), summing to 38 s.", "r²SCAN single point with band energies (96 atoms, 1 k-point, bands at 2 k-points): 18 s on 16 vCPUs (AMD EPYC).", "The learned potential PET-OMat, first guess at the structure, which DFT may not use (12 atoms): 11 s on 4 vCPUs (AMD EPYC).", "The learned potential PET-MAD, relaxations of the shaken end members, with the choice of their supercell (96 atoms): 47 s on 4 vCPUs (Intel Xeon).", "HSE06 single point with band energies, 4 runs (12 atoms, bands at 2 k-points): from 11 s (3×3×3 k-mesh) to 19 s (2×2×2 k-mesh) on 16 vCPUs (AMD EPYC), summing to 63 s.", "icet and the learned potential PET-MAD, search for a special quasirandom structure, and its relaxation to start DFT from (96 atoms): 79 s on 4 vCPUs (Intel Xeon).", "r²SCAN+SOC single point with band energies, 2 runs (12 atoms, 2×2×2 k-mesh, bands at 2 k-points): 7 to 12 s each on 4 vCPUs (AMD EPYC).", "HSE06 single point with unfolded bands (96 atoms, 1 k-point, bands at 2 k-points): 17 min on 16 vCPUs (AMD EPYC).", "Together these used 5.7 vCPU-hours.", "Its runs, timed or not, include those on its pure end members."]}}